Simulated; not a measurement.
{"formula": "TbVO3", "space_group": "Pnma", "property": "phonon spectrum", "method": {"name": "harmonic phonons by finite displacements in r²SCAN+U", "program": "Our DFT code for the forces and phonopy 4.13 for the interpolation, with our own scripts for the force constants and sums", "known_error": "In our tests of r²SCAN on magnetic insulators, mostly with a U, the highest optical frequency at Γ, without any longitudinal shift, was typically 1% from the measured one and at worst 35% (17 crystals), and the entropy, which lacks the spins' part, up to 22% too low (4)."}, "notes": ["The force constants are from frozen waves at 8 distinct wavevectors, on a superlattice that is at least 10 Å across.", "The LO–TO splitting is from Born charges and ε∞ found by perturbation theory in our DFT code with PBEsol+U, on the crystal as relaxed in PBEsol+U, with a U of 2.4 eV on V, so the longitudinal modes and the highest frequency are less sure than the rest.", "The sums over the modes are given whether or not the crystal survives to each temperature, and leave out anharmonicity, thermal expansion and the spins' part.", "The sums also lack the part of the 4f electrons that are held in the core.", "An instability between the calculated wavevectors could be missed, as could a weak one to a uniform strain.", "The Debye temperature is that of a Debye spectrum with the same mean frequency, and can lie far from the usual one, which rests on the sound waves.", "The dispersion's lines are in the reciprocal axes of the conventional cell, and run from Γ up to the wave that doubles the primitive cell. A point with * is interpolated, which is least sure for the lowest branches, and can make a real mode imaginary. At ζ = 0 the longitudinal modes have their shift for that direction.", "Wavevectors q are in the reciprocal axes of the conventional cell.", "Our tests of these vibrations against measurement had no crystal with a partly filled 4f shell in the core.", "The remaining notes are on the crystal's structure and ground state.", "Tb is calculated as trivalent, with its 4f electrons held in the core, so their moment and levels are left out. Its PAW file is pslibrary's, regenerated with an added f projector that was set by agreement with VASP.", "Tb's filled 4f level can really lie above the anions' bands, and narrow the gap greatly.", "In our tests on oxides, the gap in r²SCAN with a U missed measured ones by 0.5 eV on average, and was about as often too wide as too narrow.", "r²SCAN+U can choose the wrong magnetic order, or give one to a crystal that really has none."], "caution": "The crystal's structure or ground state is in some doubt; see the notes after the results.", "values": {"has_imaginary_modes": false, "highest_frequency_cm-1": 676, "optical_frequencies_at_gamma_cm-1": [94, 111, 111, 116, 126, 128, 137, 148, 166, 170, 184, 186, 195, 208, 233, 261, 274, 279, 283, 310, 316, 319, 321, 326, 329, 338, 340, 352, 359, 362, 364, 387, 418, 420, 421, 423, 438, 450, 454, 463, 494, 494, 494, 518, 525, 526, 527, 527, 528, 540, 543, 547, 549, 565, 635, 664, 665], "frequencies_at_zone_boundary_cm-1": {"q = (0, 1/2, 0)": [71, 71, 79, 79, 103, 103, 114, 114, 132, 132, 146, 146, 183, 183, 201, 201, 241, 241, 273, 273, 284, 284, 288, 288, 321, 321, 330, 330, 347, 347, 352, 352, 391, 391, 394, 394, 409, 409, 439, 439, 469, 469, 482, 482, 513, 513, 523, 523, 526, 526, 532, 532, 538, 538, 544, 544, 654, 654, 676, 676], "q = (1/2, 0, 1/2)": [84, 84, 97, 97, 103, 103, 104, 104, 119, 119, 166, 166, 183, 183, 219, 219, 244, 244, 254, 254, 261, 261, 271, 271, 283, 283, 324, 324, 343, 343, 364, 364, 390, 390, 405, 405, 429, 429, 437, 437, 456, 456, 459, 459, 500, 500, 525, 525, 532, 532, 545, 545, 548, 548, 573, 573, 627, 627, 664, 664], "q = (1/2, 1/2, 0)": [85, 85, 85, 85, 103, 103, 103, 103, 137, 137, 137, 137, 224, 224, 224, 224, 254, 254, 254, 254, 273, 273, 273, 273, 304, 304, 304, 304, 355, 355, 355, 355, 387, 387, 387, 387, 434, 434, 434, 434, 460, 460, 460, 460, 520, 520, 520, 520, 533, 533, 533, 533, 553, 553, 553, 553, 661, 661, 661, 661], "q = (1/2, 0, 0)": [86, 86, 91, 91, 112, 112, 118, 118, 128, 128, 135, 135, 175, 175, 237, 237, 242, 242, 255, 255, 270, 270, 289, 289, 292, 292, 319, 319, 338, 338, 353, 353, 374, 374, 406, 406, 430, 430, 450, 450, 454, 454, 467, 467, 512, 512, 529, 529, 529, 529, 540, 540, 552, 552, 555, 555, 640, 640, 667, 667], "q = (0, 0, 1/2)": [88, 88, 92, 92, 96, 96, 107, 107, 121, 121, 148, 148, 186, 186, 234, 234, 238, 238, 249, 249, 266, 266, 288, 288, 316, 316, 317, 317, 329, 329, 349, 349, 390, 390, 409, 409, 412, 412, 442, 442, 453, 453, 473, 473, 504, 504, 523, 523, 525, 525, 544, 544, 548, 548, 567, 567, 651, 651, 671, 671], "q = (0, 1/2, 1/2)": [91, 91, 96, 96, 104, 104, 109, 109, 117, 117, 125, 125, 220, 220, 229, 229, 249, 249, 251, 251, 266, 266, 270, 270, 292, 292, 332, 332, 349, 349, 358, 358, 389, 389, 389, 389, 414, 414, 429, 429, 469, 469, 472, 472, 503, 503, 517, 517, 528, 528, 539, 539, 549, 549, 572, 572, 661, 661, 668, 668], "q = (1/2, 1/2, 1/2)": [92, 92, 92, 92, 100, 100, 100, 100, 134, 134, 134, 134, 228, 228, 228, 228, 245, 245, 245, 245, 258, 258, 258, 258, 301, 301, 301, 301, 364, 364, 364, 364, 402, 402, 402, 402, 420, 420, 420, 420, 456, 456, 456, 456, 514, 514, 514, 514, 538, 538, 538, 538, 559, 559, 559, 559, 654, 654, 654, 654]}, "dispersion_cm-1": {"(ζ, 0, 0)": {"ζ = 0": [0, 0, 0, 94, 111, 113, 116, 126, 128, 137, 148, 166, 170, 184, 186, 195, 223, 233, 261, 274, 279, 284, 310, 316, 319, 321, 326, 329, 338, 340, 352, 359, 362, 364, 387, 418, 421, 423, 438, 443, 450, 463, 494, 494, 494, 506, 518, 525, 526, 527, 527, 540, 543, 547, 549, 565, 631, 635, 664, 665], "ζ = 1/4*": [50, 54, 85, 96, 105, 112, 117, 123, 126, 132, 135, 155, 169, 188, 203, 221, 224, 231, 260, 265, 275, 291, 297, 297, 305, 314, 318, 329, 336, 341, 352, 358, 366, 370, 394, 416, 421, 425, 442, 451, 451, 458, 480, 482, 504, 512, 517, 526, 530, 532, 532, 537, 544, 545, 560, 563, 635, 637, 664, 667], "ζ = 1/2": [86, 86, 91, 91, 112, 112, 118, 118, 128, 128, 135, 135, 175, 175, 237, 237, 242, 242, 255, 255, 270, 270, 289, 289, 292, 292, 319, 319, 338, 338, 353, 353, 374, 374, 406, 406, 430, 430, 450, 450, 454, 454, 467, 467, 512, 512, 529, 529, 529, 529, 540, 540, 552, 552, 555, 555, 640, 640, 667, 667]}, "(0, ζ, 0)": {"ζ = 0": [0, 0, 0, 94, 111, 111, 116, 126, 128, 137, 148, 166, 184, 186, 195, 202, 208, 233, 261, 274, 279, 283, 310, 316, 319, 321, 326, 337, 340, 352, 359, 362, 364, 382, 387, 418, 420, 421, 423, 450, 454, 463, 488, 494, 494, 496, 518, 525, 526, 527, 527, 528, 540, 543, 549, 565, 635, 664, 664, 665], "ζ = 1/4*": [37, 42, 69, 92, 106, 108, 108, 121, 130, 134, 145, 159, 184, 185, 197, 206, 215, 252, 260, 276, 276, 276, 300, 308, 318, 319, 329, 339, 345, 349, 349, 360, 372, 387, 390, 412, 412, 417, 427, 447, 458, 470, 483, 491, 501, 507, 521, 522, 523, 525, 530, 531, 540, 543, 544, 557, 641, 663, 670, 671], "ζ = 1/2": [71, 71, 79, 79, 103, 103, 114, 114, 132, 132, 146, 146, 183, 183, 201, 201, 241, 241, 273, 273, 284, 284, 288, 288, 321, 321, 330, 330, 347, 347, 352, 352, 391, 391, 394, 394, 409, 409, 439, 439, 469, 469, 482, 482, 513, 513, 523, 523, 526, 526, 532, 532, 538, 538, 544, 544, 654, 654, 676, 676]}, "(0, 0, ζ)": {"ζ = 0": [0, 0, 0, 94, 111, 111, 116, 126, 128, 137, 148, 166, 170, 184, 195, 208, 219, 233, 261, 274, 279, 283, 314, 316, 319, 321, 329, 338, 340, 342, 352, 359, 362, 364, 387, 418, 420, 421, 425, 438, 454, 463, 494, 494, 494, 518, 523, 525, 527, 527, 527, 528, 540, 543, 547, 565, 635, 653, 664, 665], "ζ = 1/4*": [51, 53, 92, 97, 97, 113, 117, 118, 121, 125, 129, 160, 173, 201, 211, 217, 221, 230, 253, 257, 281, 292, 301, 303, 306, 317, 322, 327, 333, 344, 348, 352, 378, 382, 393, 415, 416, 423, 429, 433, 451, 463, 479, 491, 497, 509, 516, 526, 526, 528, 535, 538, 546, 548, 556, 569, 641, 653, 666, 669], "ζ = 1/2": [88, 88, 92, 92, 96, 96, 107, 107, 121, 121, 148, 148, 186, 186, 234, 234, 238, 238, 249, 249, 266, 266, 288, 288, 316, 316, 317, 317, 329, 329, 349, 349, 390, 390, 409, 409, 412, 412, 442, 442, 453, 453, 473, 473, 504, 504, 523, 523, 525, 525, 544, 544, 548, 548, 567, 567, 651, 651, 671, 671]}}, "density_of_states": {"bin_width_cm-1": 40, "percent_of_modes": [0, 2, 12, 6, 2, 7, 9, 8, 6, 6, 7, 7, 5, 13, 2, 1, 6]}, "mean_frequency_cm-1": 351, "mean_frequency_by_element_cm-1": {"Tb": 135, "V": 312, "O": 436}, "debye_temperature_of_the_mean_frequency_K": 674, "widest_gap_cm-1": 54, "branch_groups": [{"branches": 56, "range_cm-1": [0, 573], "kinetic_energy_percent": {"O": 58, "Tb": 21, "V": 21}}, {"branches": 4, "range_cm-1": [627, 676], "kinetic_energy_percent": {"O": 93}}], "zero_point_energy_meV_per_atom": 65.3, "vibrational_free_energy_meV_per_atom": {"50 K": 65, "100 K": 64, "200 K": 55, "298 K": 39, "600 K": -46, "1000 K": -214}, "vibrational_entropy_J_per_K_mol_atoms": {"50 K": 1.2, "100 K": 4.4, "200 K": 12.1, "298 K": 19.0, "600 K": 34.0, "1000 K": 46.2}, "isochoric_heat_capacity_J_per_K_mol_atoms": {"50 K": 2.7, "100 K": 7.3, "200 K": 15.1, "298 K": 19.3, "600 K": 23.2, "1000 K": 24.3}, "isochoric_specific_heat_at_298_K_J_per_g_K": 0.373, "mean_on_site_force_constant_N_per_m": {"Tb": 224, "V": 333, "O": 197}, "rms_displacement_along_one_axis_at_298_K_Å": {"Tb": 0.064, "V": 0.056, "O": 0.072}, "rms_displacement_along_one_axis_at_0_K_Å": {"Tb": 0.031, "V": 0.036, "O": 0.053}, "rms_displacement_by_axis_at_298_K_Å": {"Tb": {"a": 0.06, "b": 0.067, "c": 0.066}, "V": {"a": 0.056, "b": 0.056, "c": 0.057}, "O": {"a": 0.071, "b": 0.073, "c": 0.072}}}, "structure": {"cell": {"a": 5.693, "b": 7.547, "c": 5.284}, "sites": [["Tb", "4c", 0.0708, 0.25, 0.4807], ["V", "4a", 0, 0, 0], ["O", "4c", 0.4587, 0.25, 0.6113], ["O", "8d", 0.1901, 0.5554, 0.6962]], "relaxed_in": "r²SCAN+U (U = 1 eV on V)", "starting_structure": "a calculated one from the Materials Project"}, "ground_state": {"method": "r²SCAN+U", "program": "our DFT code", "energy_above_hull_meV_per_atom": 0, "magnetic_order_without_4f_moments": "ferromagnetic", "kind_of_order_is_decided_in_this_method": false}, "notes_on_the_results": {"notes": ["The optical frequencies at Γ are without the shift of the longitudinal modes, which takes none above the highest.", "The zone's boundary is listed only where a wave doubles the cell. The softest mode there has 74% of its kinetic energy on Tb, 13% on O and 13% on V, and moves the atoms mostly along c. Tb moves furthest.", "The forces are those of its calculated ferromagnetic order at 0 K.", "The remaining notes are on the crystal's structure and ground state.", "The magnetic order is undecided, since the lowest states are too close to rank with confidence.", "The gap depends on the order: in r²SCAN+U and on the same k-points, another state, with opposed spins and no net moment, has a gap that is 0.17 eV wider."]}, "run_times": {"this_property": ["Our DFT code, r²SCAN+U single point, 81 runs (spin-polarised): from 22 s (20 atoms, 256 k-points) to 7.5 min (40 atoms, 128 k-points) on 16 vCPUs (AMD EPYC), summing to 4.2 h.", "Our DFT code, PBEsol+U single point, 5 runs (20 atoms, spin-polarised): from 11 s (24 k-points, light settings) to 1.8 min (180 k-points) on 4 vCPUs, summing to 3.1 min.", "Our DFT code, PBEsol+U single point (20 atoms, 192 k-points, spin-polarised): 20 s on 16 vCPUs (AMD EPYC).", "Our DFT code, PBEsol+U search for the lowest filling of the orbitals, 2 runs (20 atoms, 18 k-points, spin-polarised, light settings): 15 to 72 s each on 4 vCPUs (AMD EPYC).", "Our DFT code, PBEsol+U relaxation (20 atoms, 90 k-points, spin-polarised, 6 steps): 46 s on 16 vCPUs (AMD EPYC).", "Our DFT code, PBEsol+U single point with band energies, 2 runs (20 atoms, 180 k-points, spin-polarised): 18 s (bands at 34 k-points) and 27 s (bands at 118 k-points) on 16 vCPUs (AMD EPYC).", "Our DFT code, PBEsol+U DFPT permittivity and Born charges with their ground state (20 atoms, 96 k-points, 384-point k-mesh for the field's response in a reduced basis, spin-polarised): 4.8 min on 16 vCPUs (AMD EPYC).", "phonopy, phonon spectrum and thermal properties from given force constants (20 atoms): 4 s on 4 vCPUs (AMD EPYC).", "phonopy, phonon density of states from given force constants (20 atoms): 3 s on 4 vCPUs (AMD EPYC).", "phonopy, phonon dispersion from given force constants (20 atoms): 2 s on 4 vCPUs (AMD EPYC).", "Together these used 70 vCPU-hours."]}}